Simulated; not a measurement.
{"formula": "C5H6NO3P", "space_group": "Pna2_1", "property": "electric field gradients and quadrupole couplings", "method": {"name": "r²SCAN+rVV10", "program": "dft", "known_error": "In our tests on 74 crystals, 83 quadrupole couplings of various elements lay typically 10% from the measured ones, and within 25% four times in five, though small ones can be far off."}, "notes": ["The gradients are for atoms at rest. Vzz is the tensor's principal value of largest size. A coupling is the size of eQVzz/h, for the isotope's tabulated quadrupole moment Q (Stone, IAEA, INDC(NDS)-0833, 2021). A site's number counts its element's sites in the structure's order.", "Our tests had no ²H, and no ¹⁴N in a molecule. Where water or a CH₃, NH₃ or NH₄ group turns, a measured coupling is an average, and can be far smaller.", "The remaining notes are on the crystal's structure and ground state.", "In a crystal of molecules, the gap in r²SCAN+rVV10 was typically 35 to 45% narrower than by G₀W₀ in our tests."], "caution": "Some of these results are doubtful; see the notes after them.", "values": {"sites": {"C1": {"Vzz_1e21_V_per_m2": -3.47, "asymmetry": 0.93}, "C2": {"Vzz_1e21_V_per_m2": 3.25, "asymmetry": 0.15}, "C3": {"Vzz_1e21_V_per_m2": -3.44, "asymmetry": 0.91}, "C4": {"Vzz_1e21_V_per_m2": 4.5, "asymmetry": 0.11}, "C5": {"Vzz_1e21_V_per_m2": 3.02, "asymmetry": 0.21}, "H1": {"Vzz_1e21_V_per_m2": 2.02, "asymmetry": 0.14, "isotope": "2H", "quadrupole_coupling_size_MHz": 0.139, "highest_NQR_line_MHz": 0.109}, "H2": {"Vzz_1e21_V_per_m2": 2.7, "asymmetry": 0.09, "isotope": "2H", "quadrupole_coupling_size_MHz": 0.187, "highest_NQR_line_MHz": 0.144}, "H3": {"Vzz_1e21_V_per_m2": 1.35, "asymmetry": 0.23, "isotope": "2H", "quadrupole_coupling_size_MHz": 0.093, "highest_NQR_line_MHz": 0.075}, "H4": {"Vzz_1e21_V_per_m2": 2.89, "asymmetry": 0.05, "isotope": "2H", "quadrupole_coupling_size_MHz": 0.2, "highest_NQR_line_MHz": 0.153}, "H5": {"Vzz_1e21_V_per_m2": 2.81, "asymmetry": 0.08, "isotope": "2H", "quadrupole_coupling_size_MHz": 0.194, "highest_NQR_line_MHz": 0.149}, "H6": {"Vzz_1e21_V_per_m2": 2.74, "asymmetry": 0.04, "isotope": "2H", "quadrupole_coupling_size_MHz": 0.189, "highest_NQR_line_MHz": 0.144}, "P": {"Vzz_1e21_V_per_m2": -3.49, "asymmetry": 0.95}, "O1": {"Vzz_1e21_V_per_m2": 7.48, "asymmetry": 0.16, "isotope": "17O", "quadrupole_coupling_size_MHz": 4.63, "highest_NQR_line_MHz": 1.38}, "O2": {"Vzz_1e21_V_per_m2": 10.3, "asymmetry": 0.81, "isotope": "17O", "quadrupole_coupling_size_MHz": 6.36, "highest_NQR_line_MHz": 1.74}, "O3": {"Vzz_1e21_V_per_m2": 7.69, "asymmetry": 0.2, "isotope": "17O", "quadrupole_coupling_size_MHz": 4.76, "highest_NQR_line_MHz": 1.42}, "N": {"Vzz_1e21_V_per_m2": -2.99, "asymmetry": 0.52, "Vzz_axis": "towards a neighbouring H", "isotope": "14N", "quadrupole_coupling_size_MHz": 1.48, "highest_NQR_line_MHz": 1.3}}}, "structure": {"cell": {"a": 7.343, "b": 10.804, "c": 7.684}, "sites": [["C", "4a", 0.1101, 0.2547, 0], ["C", "4a", 0.1427, 0.377, 0.0428], ["C", "4a", 0.2015, 0.1904, 0.2783], ["C", "4a", 0.2059, 0.4054, 0.2083], ["C", "4a", 0.2363, 0.311, 0.3294], ["H", "4a", 0.0204, 0.3519, 0.6329], ["H", "4a", 0.0594, 0.2253, 0.8742], ["H", "4a", 0.1058, 0.0709, 0.0851], ["H", "4a", 0.1171, 0.4478, 0.9468], ["H", "4a", 0.2153, 0.1124, 0.3653], ["H", "4a", 0.2328, 0.5013, 0.2418], ["P", "4a", 0.1925, 0.845, 0.0509], ["O", "4a", 0.0466, 0.9427, 0.0435], ["O", "4a", 0.1333, 0.4079, 0.6323], ["O", "4a", 0.149, 0.7242, 0.1387], ["N", "4a", 0.1399, 0.1658, 0.1179]], "relaxed_in": "r²SCAN+rVV10", "starting_structure": "a measured one from the Crystallography Open Database"}, "ground_state": {"method": "r²SCAN+rVV10", "program": "dft", "energy_above_hull_meV_per_atom": 186, "magnetic_order": "none"}, "notes_on_the_results": {"notes": ["By Löwdin's projections, N's p orbital along the axis of Vzz holds 1.38 electrons, and the two across it 1.26 each on average. These counts move charge from anions to cations, so they compare only between sites with like neighbours, and to about 0.03 electron. In our tests an imbalance of under 0.2 electron followed the gradient poorly.", "Where the asymmetry is near 1, Vzz's sign and axis say little.", "The remaining notes are on the crystal's structure and ground state.", "Its volume ends 5% smaller than in the measured structure from which it began. The calculation leaves out thermal and zero-point expansion."]}, "run_times": {"this_property": ["r²SCAN+rVV10 single point with electric field gradients (64 atoms, 72 k-points): 38 s on 16 vCPUs (Intel Xeon).", "r²SCAN+rVV10 single point (64 atoms, 72 k-points): 77 s on 16 vCPUs (Intel Xeon).", "Together these used 31 vCPU-minutes."]}}